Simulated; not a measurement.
{"formula": "GdMoB4", "space_group": "Pbam", "property": "band gap and magnetic moments under pressure", "method": {"name": "r²SCAN, from cells of slightly less and more volume with the shape and atoms relaxed, at 0 K", "program": "dft", "known_error": "In our tests of r²SCAN on nine mostly stiff crystals without moments, the gap's dE/d ln V was on average 1.0 eV from the measured one and its dE/dP 7 meV per GPa, though a soft crystal's error per GPa can be many times that, and those tests say nothing of a magnet's slopes."}, "notes": ["The remaining notes are on the crystal's structure and ground state.", "In an intermetallic compound, boride, carbide or silicide of a transition metal, the gap in r²SCAN can be too wide as well as too narrow.", "r²SCAN can choose the wrong magnetic order, or give one to a crystal that really has none."], "caution": "Some of these results are doubtful; see the notes after them.", "structure": {"cell": {"a": 6.044, "b": 11.686, "c": 3.645}, "sites": [["Gd", "4g", 0.1265, 0.1498, 0], ["Mo", "4g", 0.1278, 0.4172, 0], ["B", "4h", 0.0245, 0.6926, 0.5], ["B", "4h", 0.1135, 0.547, 0.5], ["B", "4h", 0.1348, 0.968, 0.5], ["B", "4h", 0.2155, 0.8145, 0.5]], "relaxed_in": "r²SCAN", "starting_structure": "a calculated one from the Materials Project"}, "values": {"gap_slope_with_pressure_meV_per_GPa": -4.9, "gap_slope_with_log_volume_eV": 1.07, "least_direct_gap_slope_with_log_volume_eV": 0.27, "log_moment_slope_with_log_volume": 0.03, "hydrostatic_bulk_modulus_GPa": 216}, "ground_state": {"method": "r²SCAN", "program": "dft", "energy_above_hull_meV_per_atom": 0, "band_gap_eV": 0.09, "magnetic_order": "ferromagnetic", "kind_of_order_is_decided_in_this_method": false}, "notes_on_the_results": {"notes": ["With 1% less and more volume (steps of 0.01 in ln V), and the shape and atoms relaxed, in the same magnetic order, the pressure changes by +2.21 and −2.12 GPa, which is a bulk modulus of 216 GPa. Each 1% of volume changes a by 0.32%, b by 0.32% and c by 0.36%.", "The r²SCAN gap changes by −11 meV when squeezed and by +10 meV when stretched, so dE/d ln V is 1.07 eV and dE/dP is −4.9 meV per GPa.", "The least direct gap changes by −3 meV when squeezed and by +3 meV when stretched, so its dE/d ln V is 0.27 eV and its dE/dP is −1.2 meV per GPa.", "The integral of the spin density's size, which is 1.21 μB per atom, changes by −0.03% when squeezed and by +0.03% when stretched, so d ln m/d ln V is 0.03. The net moment doesn't change.", "A slope of under 1 eV in the volume is within the method's error, so even its sign is unsure.", "The remaining notes are on the crystal's structure and ground state.", "The magnetic order is undecided, since the lowest states are too close to rank with confidence.", "The gap depends on the order: in r²SCAN and on the same k-points, another state, with opposed spins and no net moment, has a gap that is 0.17 eV wider."]}, "run_times": {"this_property": ["r²SCAN relaxation in a fixed cell, 6 runs (24 atoms, 162 k-points, spin-polarised): from 14 s (1 step) to 44 s (4 steps) on 16 vCPUs (AMD EPYC), summing to 3.2 min.", "r²SCAN single point with band energies, 3 runs (24 atoms, 162 k-points, bands at 133 k-points, spin-polarised): 34 to 56 s each on 16 vCPUs (AMD EPYC), summing to 2.2 min.", "Together these used 86 vCPU-minutes."]}}